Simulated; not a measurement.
{"formula": "CsNb(PO4)2", "space_group": "C2/m", "property": "electric field gradients and quadrupole couplings", "method": {"name": "r²SCAN", "program": "dft", "known_error": "In our tests on 74 crystals, 83 quadrupole couplings of various elements lay typically 10% from the measured ones, and within 25% four times in five, though small ones can be far off."}, "notes": ["The gradients are for atoms at rest. Vzz is the tensor's principal value of largest size. A coupling is the size of eQVzz/h, for the isotope's tabulated quadrupole moment Q (Stone, IAEA, INDC(NDS)-0833, 2021). A site's number counts its element's sites in the structure's order.", "The remaining notes are on the crystal's structure and ground state.", "In a wide-gap oxide of Ti, V, Nb, Ta, Mo or W, the gap in r²SCAN is typically 0 to 15% below the measured edge of absorption, by our tests."], "structure": {"cell": {"a": 8.737, "b": 5.26, "c": 8.863, "beta": 93.48}, "sites": [["Cs", "2a", 0, 0, 0], ["Nb", "2c", 0, 0, 0.5], ["P", "4i", 0.3569, 0, 0.6924], ["O", "4i", 0.2114, 0, 0.5811], ["O", "4i", 0.322, 0, 0.8535], ["O", "8j", 0.0482, 0.264, 0.3517]], "relaxed_in": "r²SCAN", "starting_structure": "a measured one from the Crystallography Open Database"}, "values": {"sites": {"Cs": {"Vzz_1e21_V_per_m2": 4.42, "asymmetry": 0.43, "isotope": "133Cs", "quadrupole_coupling_size_MHz": 0.367, "highest_NQR_line_MHz": 0.077}, "Nb": {"Vzz_1e21_V_per_m2": 2.77, "asymmetry": 0.79, "Vzz_axis": "at 85° to its shortest bond (to O)", "isotope": "93Nb", "quadrupole_coupling_size_MHz": 21.4, "highest_NQR_line_MHz": 3.38}, "P": {"Vzz_1e21_V_per_m2": -5.4, "asymmetry": 0.15}, "O1": {"Vzz_1e21_V_per_m2": 9.25, "asymmetry": 0.02, "isotope": "17O", "quadrupole_coupling_size_MHz": 5.73, "highest_NQR_line_MHz": 1.72}, "O2": {"Vzz_1e21_V_per_m2": 7.28, "asymmetry": 0.03, "isotope": "17O", "quadrupole_coupling_size_MHz": 4.51, "highest_NQR_line_MHz": 1.35}, "O3": {"Vzz_1e21_V_per_m2": 9.39, "asymmetry": 0.04, "isotope": "17O", "quadrupole_coupling_size_MHz": 5.81, "highest_NQR_line_MHz": 1.74}}}, "ground_state": {"method": "r²SCAN", "program": "dft", "energy_above_hull_meV_per_atom": 0, "magnetic_order": "none"}, "notes_on_the_results": {"notes": ["By Löwdin's projections, Nb's d orbitals hold 2.90 electrons, and dxy + dx²−y² − (dxz + dyz)/2 − dz² is +0.03, with z along the axis of Vzz. These counts move charge from anions to cations, so they compare only between sites with like neighbours, and to about 0.03 electron. A positive imbalance makes Vzz more positive, but uneven p orbitals, which aren't counted, often outweigh it."]}, "run_times": {"this_property": ["r²SCAN single point with electric field gradients (12 atoms, 180 k-points): 11 s on 4 vCPUs (AMD EPYC).", "r²SCAN single point (12 atoms, 180 k-points): 15 s on 4 vCPUs (AMD EPYC).", "Together these used 1.7 vCPU-minutes."]}}